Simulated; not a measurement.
{"formula": "C8H12BGaIN4S2", "space_group": "C2/m", "property": "effective masses", "method": {"name": "r²SCAN+rVV10 without spin–orbit coupling or phonons, as the bare bands' conductivity masses, averaged over each edge's carriers at 300 K", "program": "The DFT code and BoltzTraP2 26.3.1"}, "notes": ["A carrier's mass is the harmonic mean over directions.", "The distance to the next band is the least at one k-point, among the states within 0.1 eV of the edge.", "Spin–orbit coupling on its heavy atoms can change the masses markedly.", "Coordinates of k are in the reciprocal axes of the conventional cell.", "The remaining notes are on the crystal's structure and ground state.", "In a crystal of molecules, the gap in r²SCAN+rVV10 was typically 35 to 45% narrower than by G₀W₀ in our tests."], "caution": "Some of these results are doubtful; see the notes after them.", "values": {"electron_mass_mₑ": 1.1, "electron_masses_by_direction_mₑ": {"at 8° from c": 0.82, "along b": 1.1, "at 8° from the normal to the bc plane": 1.5}, "electron_density_of_states_mass_mₑ": 1.0, "effective_density_of_conduction_states_at_300_K_per_cm3": 2.6e+19, "conduction_bottom_at": "zone-boundary point k = (0, 1, 0)", "distance_to_the_next_conduction_band_eV": 0.89, "hole_mass_mₑ": 7.3, "hole_masses_by_direction_mₑ": {"at 16° from c": 4.7, "at 16° from the normal to the bc plane": 9.2, "along b": 11}, "hole_density_of_states_mass_mₑ": 7.8, "effective_density_of_valence_states_at_300_K_per_cm3": 5.4e+20, "valence_top_at": "zone-boundary point k = (0.5, 0.5, −0.5)", "distance_to_the_next_valence_band_eV": 0.15}, "structure": {"cell": {"a": 12.106, "b": 11.786, "c": 11.048, "beta": 121.26}, "sites": [["Ga", "4i", 0.115, 0, 0.0488], ["B", "4i", 0.278, 0, 0.4619], ["C", "8j", 0.0148, 0.3372, 0.1671], ["C", "8j", 0.0543, 0.2418, 0.388], ["C", "8j", 0.1248, 0.1511, 0.4658], ["C", "8j", 0.1579, 0.1701, 0.2887], ["N", "8j", 0.0757, 0.2526, 0.2785], ["N", "8j", 0.1891, 0.1071, 0.404], ["H", "4i", 0.3263, 0, 0.5892], ["H", "4i", 0.3549, 0, 0.424], ["H", "8j", -0.0093, 0.2997, 0.3979], ["H", "8j", -0.032, 0.3988, 0.1991], ["H", "8j", 0.0876, 0.379, 0.1528], ["H", "8j", 0.0574, 0.2969, 0.9316], ["H", "8j", 0.1354, 0.1147, 0.5608], ["S", "8j", 0.2191, 0.1613, 0.1783], ["I", "4i", 0.1888, 0, 0.8652]], "relaxed_in": "r²SCAN+rVV10", "starting_structure": "a measured one from the Crystallography Open Database"}, "ground_state": {"method": "r²SCAN+rVV10", "program": "dft", "energy_above_hull_meV_per_atom": 263, "magnetic_order": "none"}, "notes_on_the_results": {"on_the_method": {"known_error": "We have no test on crystals of molecules or on bands as narrow as its holes', whose masses depend strongly on the functional, and whose real carriers often hop as small polarons."}}, "run_times": {"this_property": ["r²SCAN+rVV10 single point with band energies, 5 runs (58 atoms, 18 k-points): from 27 s (bands at 24 k-points) to 1.8 min (bands at 320 k-points) on 16 vCPUs (Intel Xeon), summing to 5.8 min.", "BoltzTraP2, band interpolation and Boltzmann transport (58 atoms, 4 bands, 289 irreducible k-points): 3 s on 4 vCPUs (Intel Xeon).", "Together these used 93 vCPU-minutes."]}}